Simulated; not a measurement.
{"formula": "Ti2Pd2Zn3", "space_group": "C2/m", "property": "optical response and colour of a metal", "method": {"name": "r²SCAN", "program": "dft", "known_error": "In our tests on 21 metals, its reflectance near 633 nm missed the measured one by 4 percentage points in the median, but by 19 to 28 in copper, TiN and AuAl₂, and in an earlier test by 38 in VN."}, "notes": ["The spectrum is that of independent particles, without local fields or spin–orbit coupling. The free electrons' damping isn't calculated, but taken as 0.1 eV. The transitions between bands are smeared by 0.1 eV, and their lifetimes, which would smooth peaks and dips, are left out.", "A reflectance is a flat surface's at normal incidence, and the colour is that of its mirror reflection in daylight. They and ε are means over polarisations. The film is free-standing and has that mean ε, and the sunlight is AM1.5G. The sphere is far smaller than the wavelength, and a value for a range is a mean over photon energy.", "The lowest plasmon is taken as the first energy at which ε₁ rises through zero with an ε₂ under 2, or under 5 if that zero is sharp. The strongest peak of energy loss can lie far higher. Over 8 eV ε₁ often grazes zero, so the plasmon can be many eV wide, and another zero could have counted. Its energy hasn't been tested against measurement."], "structure": {"cell": {"a": 7.883, "b": 4.43, "c": 7.213, "beta": 122.24}, "sites": [["Ti", "4i", 0.2433, 0, 0.8216], ["Pd", "4i", 0.4509, 0, 0.2435], ["Zn", "2a", 0, 0, 0], ["Zn", "4i", 0.1976, 0, 0.3949]], "relaxed_in": "r²SCAN", "starting_structure": "a calculated one from the Alexandria database"}, "values": {"unscreened_plasma_energy_of_free_electrons_eV": 2.57, "polarisation_of_plasmon_and_onset": "none, as they are those of the mean ε", "lowest_plasmon_eV": 13.09, "interband_onset_eV": null, "reflectance_percent": {"450 nm": 42, "550 nm": 54, "633 nm": 57, "650 nm": 57}, "permittivity_at_633_nm": {"ε1": -1.8, "ε2": 23}, "interband_ε2": {"0.5 eV": 41, "0.75 eV": 44, "1 eV": 36, "1.25 eV": 34, "1.5 eV": 33, "2 eV": 22, "3 eV": 11, "5 eV": 12}, "plasmonic_quality_−ε1/ε2_at_633_nm": 0.08, "colour_CIELAB": {"L*": 78, "a*": 0, "b*": 11, "C*": 11}, "sunlight_absorbed_by_an_opaque_piece_percent": 45, "daylight_through_a_10_nm_film_percent": 26, "width_of_hyperbolic_range_eV": 0.0, "absorption_of_a_small_sphere_in_water_um2_per_um3": {"400 to 700 nm": 17, "700 to 1350 nm": 4.2}, "mean_interband_ε2_from_800_to_2500_nm": 38}, "ground_state": {"method": "r²SCAN", "program": "dft", "energy_above_hull_meV_per_atom": 74, "magnetic_order": "none"}, "notes_on_the_results": {"notes": ["The mean ε₁ first rises through zero at 0.36 eV, but with an ε₂ of 57 that is too damped to count as a plasmon. The lowest zero that is sharp, or has little loss, is the plasmon at 13.09 eV.", "Up to 8 eV, the mean ε₂ of the transitions between bands has a local peak of 16 at 4.2 eV. It is already over 1 at 0.3 eV, the lowest energy that is looked at, so no onset is given. A clear window, in which it stays under 1 just above the plasmon, is looked for only where the plasmon lies under 5 eV.", "At 633 nm, depending on the polarisation, the reflectance runs from 53 to 61%, a contrast of 7 points by the unrounded values.", "The absorption of a small sphere of it in water has no strong, clear peak between 0.5 and 5 eV, but rises to 45 μm² per μm³ by 5 eV. The sphere's plasmon needs ε₁ near −3.5 and a small ε₂.", "From 1.41 eV to 1.95 eV, ε₁ is negative for one polarisation and positive for another, and that is the widest of several such stretches. But to count as hyperbolic it has to be larger in size than ε₂ in both, and no such range is 0.05 eV wide. Within that stretch it comes nearest at 1.58 eV, where ε is −3.9 + 28i at 21° from a and 5.3 + 38i along b."]}, "run_times": {"this_property": ["r²SCAN single point with independent-particle optics (7 atoms, 576 k-points, 288-point k-mesh for the optics, 102 bands, k·p interpolation between the k-points): 1.7 min on 4 vCPUs (AMD EPYC)."]}}